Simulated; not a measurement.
{"formula": "SrAl4O7", "space_group": "C2/c", "property": "point defect", "of": {"defect": "C on O's site", "site": ["O", "8f", 0.1903, 0.445, 0.0971]}, "method": {"name": "HSE06 supercell at one k-point, with the atoms held where r²SCAN left them after a search in PBEsol, and corrected for its size", "program": "VASP 6.6.1, with our DFT code for the band gap and the permittivities, and pydefect 0.10.1 for the correction", "known_error": "Only two deep acceptors' levels were checked, which were 0.06 and 0.13 eV deeper than measured."}, "notes": ["The remaining notes are on the crystal's structure and ground state.", "The gap in r²SCAN is typically 20 to 30% too narrow, by our tests."], "caution": "Some of these results are doubtful; see the notes after them.", "structure": {"cell": {"a": 13.059, "b": 9.03, "c": 5.549, "beta": 106.18}, "sites": [["Sr", "4e", 0, 0.1894, 0.25], ["Al", "8f", 0.1215, 0.4402, 0.7654], ["Al", "8f", 0.1685, 0.0867, 0.7942], ["O", "4e", 0, 0.475, 0.25], ["O", "8f", 0.119, 0.0377, 0.045], ["O", "8f", 0.1249, 0.259, 0.6704], ["O", "8f", 0.1903, 0.445, 0.0971]], "relaxed_in": "r²SCAN", "starting_structure": "a measured one from the Crystallography Open Database"}, "values": {"host_band_gap_eV": 5.55, "stable_charges": null, "transition_levels": [{"charges": "+4/+2", "above_valence_band_eV": 1.16, "below_conduction_band_eV": 4.38}, {"charges": "+2/-1", "above_valence_band_eV": null, "below_conduction_band_eV": null}, {"charges": "-1/-2", "above_valence_band_eV": 4.4, "below_conduction_band_eV": 1.14}]}, "ground_state": {"method": "r²SCAN", "program": "our DFT code", "energy_above_hull_meV_per_atom": 13, "magnetic_order": "none"}, "notes_on_the_results": {"notes": ["Charges from +4 to −2 were calculated, in a supercell of 96 atoms whose images lie 10.6 Å apart. There, at one mean-value k-point, away from Γ, VASP relaxed 27 defect structures with PBEsol, and then, with r²SCAN, the best at each charge that the defect held. A relaxation stops, often at its first step in the second functional, once it is predicted to gain under 4 meV more in the first or 8 meV in the second, and that gain is counted. One that runs out of steps may have up to 50 meV left. The size correction (after Kumagai and Oba) uses a static permittivity of 5.8 to 9.1 by axis. Of three sites it is on the one that is lowest at a charge of −2, by 0.32 and 1.44 eV in PBEsol. Its other charges were started only there, and on another site its levels may differ. Of the four sites that O has, only three were calculated.", "VASP then ran HSE06 on seven of the defect's structures and on the perfect cell, with the atoms held. Those are the states that were stable in r²SCAN or might become so, and the hybrid hasn't tested any other charge. The valence-band top is the perfect cell's highest level, moved by r²SCAN's step from its k-point to the true top, and the gap of 5.5 eV is HSE06's by our DFT code.", "The study in r²SCAN has these doubts. The closed shell at a charge of 0 came out unstable beside a stable open one, from whose structure it wasn't started. So a lower form or spin of it may have been missed, and its energy and levels aren't settled. That charge may be the lowest in mid-gap, so the energy there isn't settled. The hybrid ran only on its structures, so a level beside a charge of 0 isn't settled here either.", "As the Fermi level rises through the gap, the defect's charge seems to go from +4 to +2, then −1, then −2. (+4/+2) lies 1.16 eV above the valence-band top and 4.38 eV below the conduction-band bottom. It takes more than one electron at once, but there the charge +3 lies 0.03 eV higher, so near that a negative U isn't shown. (+2/−1) isn't settled, and came out 2.50 eV above the valence-band top and 3.05 eV below the conduction-band bottom. It takes more than one electron at once (negative U), and there the charge +1 lies 0.05 eV higher and 0 lies 0.11 eV higher. (−1/−2) lies 4.40 eV above the valence-band top and 1.14 eV below the conduction-band bottom.", "Counting from the valence-band top, the study from r²SCAN's energies, in the same gap, has (+4/+3) at 1.17 eV; (+3/+2) at 1.23 eV; (+2/+1) at 2.33 eV; (+1/−1) at 2.40 eV; (−1/−2) at 4.44 eV. Not all of that study's levels are settled.", "At a charge of −2, it has 3 Al at 1.88 Å and 1 Sr at 2.76 Å, where O had 3 Al at 1.80 Å, and lies 0.6 Å off the site. At a charge of −1, with one unpaired electron and 80% of the atoms' spin on one C, it has 3 Al at 1.90 Å, where O had 3 Al at 1.80 Å, and lies 0.3 Å off the site. At a charge of +2, it has 1 O at 1.31 Å and 1 Al at 1.98 Å, where O had 3 Al at 1.80 Å (of which 2 Al are now 2.02 to 3.34 Å away), and lies 1.1 Å off the site, and one Al atom has moved 1.0 Å off its site. At a charge of +4, it has 1 O at 1.14 Å, where O had 3 Al at 1.80 Å (of which 3 Al are now 2.25 to 3.42 Å away), and lies 1.6 Å off the site, and one Al atom has moved 1.7 Å off its site.", "At a charge of +3, HSE06 leaves a force of 0.8 eV/Å, net of any in the perfect cell, on an atom of a localised state that misses being stable by 0.03 eV, so that state might gain up to some tenths of an eV by relaxing.", "No charge more positive than +4 was calculated, though it may reach one, so a level may be missing. Only the nearest neighbours are listed, so longer bonds may be left out.", "HSE06 often makes so wide a gap too narrow, by a few tenths of an eV or, in the widest, by over 2 eV, so levels may lie further from one edge or both than is given, and one just inside the true gap may be missed."]}, "run_times": {"this_property": ["Our DFT code, r²SCAN single point (24 atoms, 32 k-points): 7 s on 4 vCPUs (AMD EPYC 9R45).", "Our DFT code, HSE06 single point (24 atoms, 24 k-points): 47 s on 16 vCPUs (AMD EPYC).", "Our DFT code, r²SCAN single point with band energies (24 atoms, 60 k-points, bands at 4 k-points): 12 s on 4 vCPUs (AMD EPYC).", "Our DFT code, r²SCAN DFPT Γ-point phonons, permittivity and Born charges with their ground state (24 atoms, 32 k-points, further k-points of its own for the field's response): 2.1 min on 4 vCPUs (Intel Xeon 6975P-C).", "pydefect, finite-size charge corrections, 36 runs: 2 to 4 s each on 4 vCPUs, summing to 85 s.", "Its runs, timed or not, include those on the perfect crystal, and the semilocal search for the defect's structures."]}}